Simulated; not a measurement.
{"formula": "La4GeBi", "space_group": "P2_1/m", "property": "plasma frequency and Fermi velocity", "method": {"name": "r²SCAN", "program": "The DFT code and BoltzTraP2 26.3.1", "known_error": "In our tests on 28 metals, its plasma frequencies missed the measured ones by 13% in the median and were mostly too high, most of all in the magnets Fe and FeSn, at 1.7 and 2.6 times the measured."}, "notes": ["BoltzTraP2 interpolated the bands from 1151 irreducible k-points. The sums over the Fermi surface are at 300 K, without spin–orbit coupling. The plasma frequency is Drude's, unscreened. All electrons are taken to have one mean free path λ, which isn't calculated. Correlations that make electrons heavier are left out.", "These are the figures of the magnetic order that is given, and can change much with that order.", "The remaining notes are on the crystal's structure and ground state.", "r²SCAN can give a metal moments that are too large, or that the real one lacks, and can choose the wrong order."], "caution": "The crystal's structure or ground state is in some doubt; see the notes after the results.", "structure": {"cell": {"a": 6.15, "b": 7.019, "c": 9.194, "beta": 103.07}, "sites": [["La", "2e", 0.1554, 0.25, 0.0453], ["La", "2e", 0.7937, 0.25, 0.6436], ["La", "4f", 0.3173, 0.5283, 0.7456], ["Ge", "2e", 0.6456, 0.25, 0.9481], ["Bi", "2e", 0.2251, 0.25, 0.4191]], "relaxed_in": "r²SCAN", "starting_structure": "a calculated one from the Alexandria database"}, "values": {"plasma_frequency_eV": 1.47, "rms_fermi_velocity_1e5_m_per_s": 1.94, "resistivity_times_mean_free_path_1e-16_ohm_m2": 48.1, "lowest_plasma_frequency_eV": 1.42, "highest_plasma_frequency_eV": 1.52, "resistivity_times_mean_free_path_along_best_axis_1e-16_ohm_m2": 45.2, "resistivity_times_mean_free_path_along_worst_axis_1e-16_ohm_m2": 50.8}, "ground_state": {"method": "r²SCAN", "program": "dft", "energy_above_hull_meV_per_atom": 93, "magnetic_order": "antiferromagnetic"}, "notes_on_the_results": {"notes": ["The plasma frequency is 1.52 eV at 11° from the normal to the bc plane, 1.46 along b and 1.42 at 11° from c, with a root mean square of 1.47. On their own k-mesh, these sums have 0.70 states per eV and atom at the Fermi level.", "The resistivity times λ is 45.2 × 10⁻¹⁶ Ω m² at 22° from the normal to the bc plane, 48.6 along b and 50.8 at 7° from [10−1], with a harmonic mean of 48.1.", "The remaining notes are on the crystal's structure and ground state.", "Started from a learned potential's guess instead, DFT relaxes the crystal into another form, with space group P2_1/m and 33.74 Å³ per atom, which is 24 meV per atom lower, and which the energy above the hull doesn't count.", "Against the structure on which the magnetic orders were first compared, the lowest one's relaxation strains the crystal by up to 1.6% and shifts atoms by up to 0.07 Å."]}, "run_times": {"this_property": ["r²SCAN single point with band energies, 8 runs (12 atoms, 240 k-points, spin-polarised): from 1.9 min (bands at 158 k-points) to 6.4 min (bands at 320 k-points) on 16 vCPUs, summing to 32 min.", "BoltzTraP2, band interpolation and Boltzmann transport, 4 runs (12 atoms): from 3 s (18 bands, 63 irreducible k-points) to 10 s (18 bands, 1,151 irreducible k-points) on 4 vCPUs (AMD EPYC), summing to 20 s.", "Together these used 8.6 vCPU-hours."]}}